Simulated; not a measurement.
{"material": "amorphous La₇₁Zr₂₉ oxynitride with 31% N", "family": "amorphous high-κ oxides", "design": {"base": "La", "second": "Zr", "second_percent": 29, "third": null, "third_percent": 0, "fourth": null, "fourth_percent": 0, "nitrogen": 31}, "nominal_atomic_percent": {"La": 29.29, "N": 18.21, "O": 40.54, "Zr": 11.96}, "method": "One cell of this glass, which learned potentials quenched from the melt and DFT then relaxed. One cell's values scatter about the glass's. Springs kept the hot anions from pairing. So fast a quench leaves more disorder than a real glass has, and the composition may really crystallise or unmix. VASP then calculated the cells in r²SCAN+rVV10 at one k-point, without spin. A cell counts as relaxed if no force is over 0.15 eV/Å. A learned potential proposes how the ions follow a strain or a field, and directions in which it slides are pinned. That can leave one cell's modulus a fifth too high. The moduli are Voigt's averages, an upper bound. Neighbours are counted within 1.32 times the cation's usual distance to its three nearest anions, and their means are over the cations. The mean bond length averages each kind of bond's median. The formation energy is from the elements' crystals and molecules, whose runs had their own cutoff and k-meshes, with no correction. The electrons' responses are plain r²SCAN's. The spectrum is of independent electrons on a finer mesh, with the empty bands raised by HSE06's shift. Tauc's line is fitted where α is 30,000 to 200,000 per cm, and no gap is given where it ends well below the cells' lowest transitions. The index is at 633 nm, from ε∞ in a finite field, with that spectrum's dispersion.", "check_against_measurements": {"summary": "Against measurements on dense films and bulk glasses of oxides and oxynitrides, this method's mean error, and its root-mean-square error in a change, were: density 1% low and 5% (45 cases); Young's modulus 18% low and 21% (29 cases); index 1% high and 3% (34 cases); dielectric constant κ 3% low and 37% (76 cases); Tauc gap 13% low and 23% (31 cases, and 1 with no value). Over amorphous materials of all sorts, they were 1% high and 2% for 50 bond lengths, and 1% high and 13% for 53 coordination numbers. No formation energy or thermal conductivity was compared.", "properties": {"density": {"bar": "met", "least_change_taken_as_resolved": "12%"}, "Young's modulus": {"bar": "missed, with an error in a change of 21% (23% among films), against a bar of 11% and 64% for predicting no change", "least_change_taken_as_resolved": "26%"}, "refractive index": {"bar": "missed, with an error in a change of 4.1% among films, against a bar of 3.5% and 19% for predicting no change", "least_change_taken_as_resolved": "7%"}, "dielectric constant κ": {"bar": "missed, with an error in a change of 37% (45% among films), against a bar of 15% and 90% for predicting no change", "least_change_taken_as_resolved": "57%"}, "Tauc gap": {"bar": "missed, with an error in a change of 23%, against a bar of 9% and 39% for predicting no change", "least_change_taken_as_resolved": "26%"}, "mean bond length": {"bar": "missed, with an error in a change of 2.7% among films, against a bar of 2% and 22% for predicting no change", "least_change_taken_as_resolved": "4%"}, "mean coordination number": {"bar": "missed, with an error in a change of 13% (15% among films), against a bar of 10% and 69% for predicting no change", "least_change_taken_as_resolved": "17%"}}}, "known_limit": "In the comparison with measurements, five of nine films with much La or Zr had a calculated κ of 1.6 to 1.8 times the measured one, though two of LaLuO₃ had a third too little. So a rise in κ that comes from adding either may not be real.", "atoms_in_the_cell": {"La": 30, "N": 18, "O": 42, "Zr": 12}, "density_g_per_cm3": 5.982, "mean_coordination": 5.905, "mean_bond_length_angstrom": 2.388, "formation_energy_ev_per_atom": -2.98, "static_dielectric_constant": 25.931, "refractive_index": 2.322, "tauc_gap_ev": 3.417, "electronic_dielectric_constant": 5.078, "hse06_gap_between_levels_at_gamma_ev": 3.405, "failures": ["It gave no elastic constants. They came out unstable, which this method's noise can cause."], "structure_from_the_learned_potential": {"cubic_cell_side_angstrom": 11.997, "positions_angstrom": {"La": [[10.597, 5.913, 11.337], [9.809, 10.576, 6.014], [10.083, 6.794, 5.697], [8.847, 1.441, 10.689], [1.17, 8.575, 11.455], [7.098, 7.489, 11.65], [3.497, 0.923, 9.81], [7.266, 3.978, 5.367], [9.905, 3.764, 8.051], [7.308, 6.643, 8.189], [3.912, 10.269, 7.358], [4.516, 10.265, 0.544], [1.153, 7.94, 6.751], [7.083, 10.097, 8.981], [11.924, 11.271, 9.014], [1.048, 11.262, 4.409], [2.509, 1.822, 1.323], [11.639, 5.198, 2.561], [1.229, 5.066, 8.752], [5.924, 1.715, 1.498], [6.837, 8.27, 3.348], [1.967, 7.685, 3.119], [1.809, 4.498, 5.059], [5.849, 3.955, 10.604], [9.421, 2.323, 2.059], [10.461, 8.7, 2.488], [4.622, 6.923, 5.825], [2.522, 5.309, 0.065], [6.935, 1.351, 7.691], [4.761, 5.028, 2.765]], "N": [[4.191, 0.571, 0.249], [11.368, 6.618, 7.833], [1.653, 2.581, 9.077], [3.495, 11.652, 4.98], [10.706, 1.601, 0.192], [1.038, 0.272, 11.149], [8.361, 8.576, 1.375], [5.414, 8.248, 8.204], [8.934, 2.477, 6.343], [8.95, 7.133, 10.029], [5.552, 2.458, 6.173], [5.29, 11.588, 8.658], [2.624, 5.757, 6.847], [9.708, 4.748, 1.22], [7.915, 0.084, 1.457], [0.237, 7.363, 1.352], [11.852, 0.469, 6.137], [9.467, 0.61, 4.012]], "O": [[5.678, 10.214, 2.587], [5.767, 5.157, 7.131], [3.659, 8.112, 11.369], [11.408, 9.555, 7.47], [10.556, 10.365, 0.826], [0.019, 3.314, 6.608], [10.982, 3.238, 3.704], [2.804, 2.466, 6.105], [4.348, 3.839, 0.539], [7.297, 2.672, 11.98], [8.718, 5.346, 6.713], [3.369, 5.405, 9.847], [2.296, 5.275, 2.627], [6.546, 6.09, 1.411], [11.64, 9.431, 4.462], [0.857, 0.421, 2.356], [11.212, 4.106, 10.056], [10.854, 1.436, 9.236], [8.214, 11.404, 7.431], [4.246, 4.656, 4.932], [5.93, 6.198, 10.097], [6.603, 9.779, 11.427], [6.954, 6.088, 4.221], [3.992, 2.422, 3.054], [2.834, 9.786, 2.339], [7.49, 3.639, 2.931], [0.379, 6.404, 4.68], [11.497, 9.212, 10.135], [4.36, 7.367, 3.384], [4.826, 2.752, 8.882], [0.887, 6.436, 10.707], [8.811, 11.113, 10.457], [2.534, 8.525, 8.642], [6.175, 0.815, 3.85], [2.664, 8.89, 5.178], [1.211, 3.452, 0.164], [2.093, 11.886, 8.094], [7.905, 3.025, 9.171], [5.462, 9.195, 5.285], [8.485, 9.792, 4.153], [8.931, 8.331, 7.25], [9.701, 6.497, 3.393]], "Zr": [[7.791, 11.628, 3.454], [8.444, 10.428, 0.352], [4.424, 1.47, 4.765], [8.196, 5.458, 2.373], [10.539, 1.937, 5.276], [11.752, 11.986, 0.709], [1.25, 1.729, 7.219], [4.325, 3.756, 7.16], [10.374, 8.115, 8.756], [4.156, 9.995, 3.996], [4.046, 7.345, 9.484], [0.206, 2.324, 10.605]]}}, "structure_relaxed_by_dft": {"cubic_cell_side_angstrom": 11.975, "positions_angstrom": {"La": [[10.589, 5.82, 11.33], [9.798, 10.606, 6.047], [10.019, 6.963, 5.636], [8.962, 1.577, 10.558], [1.107, 8.551, 11.495], [7.134, 7.515, 11.626], [3.569, 0.94, 9.804], [7.188, 3.975, 5.36], [9.882, 4.007, 7.947], [7.231, 6.656, 8.171], [3.881, 10.274, 7.322], [4.504, 10.238, 0.515], [1.118, 7.917, 6.715], [7.072, 10.133, 8.93], [11.975, 11.169, 8.997], [1.059, 11.274, 4.381], [2.556, 1.872, 1.298], [11.592, 5.169, 2.577], [1.225, 5.078, 8.733], [5.971, 1.661, 1.518], [6.848, 8.204, 3.332], [1.926, 7.647, 3.136], [1.755, 4.433, 5.066], [5.929, 4.003, 10.632], [9.458, 2.232, 2.072], [10.422, 8.709, 2.484], [4.574, 6.888, 5.794], [2.553, 5.331, 0.052], [6.945, 1.444, 7.743], [4.721, 4.994, 2.771]], "N": [[4.239, 0.568, 0.266], [11.254, 6.541, 7.785], [1.782, 2.656, 9.058], [3.491, 11.577, 4.987], [10.746, 1.609, 0.147], [1.137, 0.291, 11.126], [8.345, 8.663, 1.352], [5.367, 8.268, 8.159], [8.908, 2.582, 6.372], [8.924, 7.022, 10.026], [5.51, 2.435, 6.231], [5.278, 11.594, 8.627], [2.564, 5.736, 6.81], [9.678, 4.658, 1.231], [7.951, 0.075, 1.555], [0.196, 7.325, 1.384], [11.802, 0.45, 6.146], [9.437, 0.556, 4.099]], "O": [[5.655, 10.139, 2.548], [5.68, 5.144, 7.167], [3.592, 8.13, 11.338], [11.375, 9.463, 7.445], [10.603, 10.353, 0.802], [0.017, 3.329, 6.633], [11.003, 3.175, 3.726], [2.746, 2.419, 6.108], [4.345, 3.817, 0.538], [7.331, 2.591, 11.912], [8.608, 5.493, 6.552], [3.35, 5.443, 9.797], [2.249, 5.221, 2.618], [6.57, 5.983, 1.29], [11.702, 9.391, 4.432], [0.858, 0.483, 2.352], [11.147, 4.016, 10.01], [11.081, 1.366, 9.094], [8.177, 11.459, 7.393], [4.201, 4.594, 4.946], [5.868, 6.275, 10.111], [6.622, 9.819, 11.379], [6.767, 5.994, 4.117], [4.016, 2.37, 3.063], [2.775, 9.763, 2.376], [7.465, 3.525, 2.933], [0.309, 6.392, 4.661], [11.426, 9.139, 10.14], [4.309, 7.333, 3.302], [4.901, 2.774, 8.935], [0.842, 6.422, 10.687], [8.809, 11.23, 10.407], [2.479, 8.52, 8.596], [6.168, 0.739, 3.918], [2.739, 8.779, 5.216], [1.248, 3.486, 0.099], [2.098, 11.86, 8.094], [7.924, 3.227, 9.16], [5.521, 9.104, 5.195], [8.537, 9.668, 4.217], [8.84, 8.394, 7.357], [9.541, 6.487, 3.39]], "Zr": [[7.784, 11.532, 3.518], [8.46, 10.489, 0.323], [4.419, 1.435, 4.796], [8.143, 5.334, 2.35], [10.493, 1.933, 5.309], [11.8, 0.004, 0.682], [1.183, 1.722, 7.277], [4.256, 3.722, 7.215], [10.312, 8.041, 8.776], [4.154, 9.925, 3.968], [4.015, 7.377, 9.461], [0.3, 2.311, 10.539]]}}, "run_times": ["melt and quench on the learned potential PET-MAD-S 1.6 (with VASP's single points, to correct its pressure), 6 runs (97 to 104 atoms): 4,704 to 13,498 s each on 4 vCPUs (AMD EPYC, Intel Xeon).", "r²SCAN+rVV10 relaxation in VASP, 6 runs (97 to 104 atoms): 1,159 to 6,214 s each on 16 vCPUs (AMD EPYC, Intel Xeon).", "r²SCAN response to a field in VASP, 4 runs (97 to 104 atoms): 4,698 to 8,939 s each on 16 vCPUs (AMD EPYC).", "r²SCAN+rVV10 force constants in VASP, 4 runs (97 to 104 atoms): 1,367 to 3,617 s each on 16 vCPUs (AMD EPYC, Intel Xeon).", "r²SCAN+rVV10 elastic constants in VASP, 5 runs (97 to 104 atoms): 1,809 to 4,937 s each on 16 vCPUs (AMD EPYC, Intel Xeon).", "HSE06 levels in VASP, 4 runs (97 to 104 atoms): 457 to 1,653 s each on 16 vCPUs (AMD EPYC, Intel Xeon).", "r²SCAN optical spectrum in VASP, 4 runs (97 to 104 atoms): 1,153 to 3,644 s each on 16 vCPUs (AMD EPYC, Intel Xeon).", "r²SCAN+rVV10 elastic constants in VASP, with no result: 3,368 s on 16 vCPUs (AMD EPYC)."]}